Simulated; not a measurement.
{"formula": "Nb6Cr5Fe", "space_group": "Immm", "property": "orbital make-up of the electronic states", "method": {"name": "r²SCAN, with Löwdin's projections of the states", "program": "our DFT code", "known_error": "In our tests on 61 crystals, our DFT code and VASP agreed within 0.05 eV on a centre and 1 point on a share nine times in ten, but another choice of orbitals often changes a share by 10 to 60% of itself, and typically moves a centre by 0.1 eV, or by 0.3 for an early metal's d and 0.7 for a metal's p."}, "notes": ["Our DFT code projects the states on free atoms' orbitals, made orthogonal by Löwdin's method, and our own script averages over energy, so counts and shares are approximate.", "A shell's centre is the mean energy of the middle 80% of its filled states, over all its element's atoms, and its marks are the means around their 10% and 90% points. Its count includes its share of the bonds, so a formally empty shell has one too.", "Energies are from the Fermi level, and states are counted down to −12 eV, or −17 for Nb 4d and Cr 3d. A shell may have gaps between its marks, so its centre is a mean and needn't be a level. Weight in a distant band can pull a mark far out, and the centre too.", "Densities of states are of both spins, and are converged to about 5%, except beside narrow peaks and in dips. Those at the Fermi level are averaged over about 0.1 eV, so beside a steep edge they take in its tail.", "The rest of the states lies in shells that aren't named, such as most elements' outer s, or in no orbital, as between the atoms. Most metals' empty p shells aren't projected on, so their neighbours' counts and shares take in part of that weight.", "The remaining notes are on the crystal's structure and ground state.", "r²SCAN puts the magnetic metals Cr, Fe and Co too low in energy beside many of their compounds, so one that has been made can seem unstable, most of all where that element is among its competing phases.", "r²SCAN can give a metal moments that are too large, or that the real one lacks, and can choose the wrong order."], "caution": "The crystal's structure or ground state is in some doubt; see the notes after the results.", "values": {"filled_shells": {"Nb 4d": {"electrons_per_atom": 4.2, "centre_eV": -2.28, "lower_mark_eV": -3.9, "upper_mark_eV": -0.7}, "Cr 3d": {"electrons_per_atom": 5.1, "centre_eV": -1.61, "lower_mark_eV": -3.3, "upper_mark_eV": -0.4}, "Fe 3d": {"electrons_per_atom": 6.9, "centre_eV": -1.89, "lower_mark_eV": -3.4, "upper_mark_eV": -0.7}}, "states_at_the_fermi_level_per_eV_per_atom": 0.73, "mean_states_per_eV_per_atom_in_ranges_from_the_fermi_level": {"−1.5 to 0 eV": 1.39, "−0.3 to 0 eV": 0.87, "0 to 0.3 eV": 0.58, "0 to 1.5 eV": 0.67}, "shares_at_the_fermi_level_percent": {"Cr 3d": 50, "Nb 4d": 31, "Fe 3d": 5, "the rest": 15}, "states_at_the_fermi_level_per_eV_per_atom_of_its_element": {"Nb 4d": 0.45, "Cr 3d": 0.87, "Fe 3d": 0.42}}, "structure": {"cell": {"a": 4.381, "b": 6.188, "c": 13.069}, "sites": [["Nb", "4g", 0, 0.2508, 0], ["Nb", "8l", 0, 0.2496, 0.3337], ["Cr", "2b", 0, 0.5, 0.5], ["Cr", "4i", 0, 0, 0.166], ["Cr", "4j", 0.5, 0, 0.3332], ["Fe", "2c", 0.5, 0.5, 0]], "relaxed_in": "r²SCAN", "starting_structure": "a guess, made by putting other elements into a known structure and scaling its cell"}, "ground_state": {"method": "r²SCAN", "program": "our DFT code", "energy_above_hull_meV_per_atom": 154, "magnetic_order": "ferrimagnetic", "kind_of_order_is_decided_in_this_method": false}, "notes_on_the_results": {"notes": ["Within 1.5 eV of the Fermi level the density of states, per eV and atom and averaged over about 0.1 eV, is highest (2.08) at −1.05 eV. It stays above half of that from −2.63 to −0.28 eV, which reaches beyond those 1.5 eV. Within 1.5 eV of the Fermi level it is lowest (0.50) at +0.25 eV.", "The remaining notes are on the crystal's structure and ground state.", "The magnetic order is undecided, since the lowest states are too close to rank with confidence."]}, "run_times": {"this_property": ["Our DFT code, r²SCAN single point with density of states (12 atoms, 9×9×9 k-mesh, 16×16×16 k-mesh for the density of states, spin-polarised): 3.9 min on 16 vCPUs (Intel Xeon)."]}}